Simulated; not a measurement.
{"material": "amorphous Si₀.₈Mg₀.₂O₁.₈ on 4H-SiC", "family": "amorphous insulators on GaN and silicon carbide", "design": {"channel": "4H-SiC", "host": "Si", "guest": "Mg", "share": 0.2, "nitrogen": 0}, "what": "one cell of amorphous Si₀.₈Mg₀.₂O₁.₈", "formula": "Mg8O72Si32", "method": "Quenched from the melt with the learned potential PET-MAD, which also gave the vibrations, and relaxed with its cell in r²SCAN (our DFT code). The gap with vibrations is from one snapshot, so its difference from the gap at rest is noisy. A gap is at Γ. It passes over one filled level for every 20 anions, and up to as many empty ones that are spread over fewer than ten atoms. The optical permittivity is from r²SCAN in VASP.", "check_against_measurements": {"summary": "Barriers for holes were compared with 18 photoemission values from three groups, mostly of simple oxides on GaN. A change of insulator within one group's values was 0.63 eV off, against 1.03 eV for predicting no change, but among the metal oxides alone it was hardly better than predicting no change. Barriers for electrons failed the same check (1.6 eV off, no better than no change), and oxynitrides, the interface's own dipole and the other properties are unchecked.", "properties": {"barrier for holes": {"bar": "missed, with an error in a change of 0.63 eV, where 0.5 was allowed and predicting no change gives 1.03", "least_change_taken_as_resolved": "0.65 eV"}}, "failed": {"barrier for electrons": "an error in a change of 1.63 eV, against a bar of 0.50 and 1.60 for predicting no change"}}, "known_limit": "Against 12 measured cases on GaN and SiC, ten of this method's conduction edges were within about 0.8 eV, as often high as low. MgO's was about 3 eV too low, and that of an oxide of Al and Ti 1.5 eV too high. So a change in the barrier for electrons between insulators was no better than predicting none.", "caveats": ["By our own rule, a cell is partly crystallised if its cations' strongest Bragg peak is over half a perfect crystal's. Glassy ones have 0.15 to 0.4 of it, and some lie between.", "The hybrid's gaps of these glasses can miss those of real films by about 2 eV either way. Silica's is 9.9 eV against a measured 8.9 (Afanas'ev and Stesmans, 2000), and MgO's barriers on GaN are 2.3 eV for holes and 0.1 for electrons, against a measured 1.2 and 2.8 (Supardan and colleagues, 2019)."], "quench_ps": 13.8, "partly_crystallised": false, "density_g_cm3": 2.156, "optical_permittivity_zz": 2.106, "gap_ev": {"r2scan": 4.944, "hse06": 6.016, "dielectric_dependent_pbe0": 9.048, "dielectric_dependent_pbe0_with_vibrations": 8.796}, "cations": {"Mg": {"anions_around": 3.875, "median_bond_angstrom": 1.953}, "Si": {"anions_around": 3.969, "median_bond_angstrom": 1.623}}, "largest_force_left_ev_angstrom": 0.023, "structure_from_learned_potential": {"lattice_angstrom": [[12.004, 0.0, 0.0], [0.0, 12.004, 0.0], [0.0, 0.0, 12.004]], "sites_fractional": [["Si", 0.7593, 0.3461, 0.8208], ["Mg", 0.2368, 0.4756, 0.5574], ["O", 0.5964, 0.8412, 0.0744], ["Si", 0.9388, 0.2156, 0.4495], ["O", 0.0714, 0.2438, 0.4583], ["O", 0.5065, 0.635, 0.5843], ["Si", 0.1115, 0.3728, 0.7931], ["Si", 0.8731, 0.908, 0.2521], ["Si", 0.5698, 0.9752, 0.0648], ["O", 0.1274, 0.0637, 0.992], ["Si", 0.9027, 0.5829, 0.3209], ["O", 0.3099, 0.9376, 0.9851], ["O", 0.3165, 0.9043, 0.3915], ["O", 0.5273, 0.4969, 0.7559], ["O", 0.5206, 0.8773, 0.3284], ["O", 0.3526, 0.7813, 0.2128], ["O", 0.689, 0.0331, 0.0778], ["O", 0.0341, 0.8156, 0.7075], ["O", 0.6115, 0.6757, 0.2065], ["Si", 0.6588, 0.5715, 0.287], ["O", 0.9228, 0.4528, 0.3386], ["O", 0.1776, 0.9, 0.1525], ["O", 0.1883, 0.9964, 0.7205], ["Si", 0.2039, 0.2409, 0.4427], ["O", 0.7848, 0.7241, 0.077], ["Si", 0.2573, 0.5624, 0.8283], ["O", 0.1907, 0.6943, 0.0824], ["O", 0.4097, 0.6995, 0.4035], ["O", 0.9068, 0.247, 0.3225], ["O", 0.1666, 0.5084, 0.3412], ["O", 0.4888, 0.016, 0.1662], ["Si", 0.6854, 0.7778, 0.1529], ["Si", 0.7349, 0.0952, 0.1921], ["Si", 0.1166, 0.7191, 0.9703], ["O", 0.7837, 0.3903, 0.9447], ["O", 0.1977, 0.4711, 0.7401], ["Si", 0.6575, 0.7146, 0.8528], ["Si", 0.3193, 0.2522, 0.872], ["O", 0.266, 0.4439, 0.1536], ["Mg", 0.149, 0.7287, 0.6389], ["Mg", 0.7337, 0.3563, 0.1053], ["Si", 0.4011, 0.8138, 0.3351], ["O", 0.3819, 0.4916, 0.4818], ["O", 0.9013, 0.0907, 0.4693], ["O", 0.9495, 0.8342, 0.1645], ["O", 0.8563, 0.0352, 0.213], ["Mg", 0.4205, 0.3358, 0.5014], ["O", 0.4056, 0.3208, 0.7965], ["O", 0.3628, 0.0151, 0.5785], ["Si", 0.3428, 0.4267, 0.0427], ["Mg", 0.933, 0.4375, 0.994], ["O", 0.2627, 0.3104, 0.5423], ["O", 0.6426, 0.6273, 0.9463], ["O", 0.3922, 0.9344, 0.7784], ["Mg", 0.8671, 0.8714, 0.7344], ["Si", 0.194, 0.4038, 0.2584], ["O", 0.9265, 0.8982, 0.3737], ["Si", 0.9476, 0.353, 0.2505], ["Si", 0.307, 0.9356, 0.6737], ["O", 0.468, 0.4528, 0.0659], ["Si", 0.3898, 0.9976, 0.8962], ["O", 0.9879, 0.6788, 0.9979], ["O", 0.0549, 0.4183, 0.9013], ["O", 0.9338, 0.6137, 0.1922], ["O", 0.2984, 0.5079, 0.9407], ["O", 0.9823, 0.0168, 0.7596], ["O", 0.0537, 0.9604, 0.546], ["O", 0.0273, 0.3418, 0.6925], ["O", 0.8426, 0.2429, 0.7757], ["O", 0.7577, 0.7891, 0.8204], ["Si", 0.4829, 0.6161, 0.7146], ["Si", 0.4666, 0.5935, 0.4626], ["O", 0.2419, 0.1133, 0.4285], ["O", 0.2548, 0.3077, 0.3327], ["O", 0.8129, 0.4275, 0.7194], ["O", 0.5147, 0.9992, 0.9455], ["O", 0.1663, 0.7253, 0.3035], ["Si", 0.2195, 0.7762, 0.1889], ["O", 0.3167, 0.301, 0.9967], ["Si", 0.5231, 0.361, 0.7378], ["Mg", 0.1012, 0.098, 0.8409], ["O", 0.6567, 0.0553, 0.2991], ["Si", 0.1259, 0.6292, 0.39], ["O", 0.6712, 0.48, 0.1909], ["Si", 0.0641, 0.9451, 0.6808], ["O", 0.1635, 0.6558, 0.8585], ["O", 0.9912, 0.6453, 0.3997], ["O", 0.8783, 0.2902, 0.5464], ["O", 0.2746, 0.8177, 0.6291], ["Si", 0.9155, 0.7168, 0.1073], ["O", 0.8418, 0.9061, 0.5824], ["O", 0.8912, 0.3787, 0.1339], ["Si", 0.1786, 0.9475, 0.0235], ["O", 0.4509, 0.0778, 0.3823], ["O", 0.7494, 0.8477, 0.2476], ["O", 0.1672, 0.6216, 0.5191], ["O", 0.1146, 0.8504, 0.9489], ["Si", 0.3415, 0.0254, 0.4462], ["O", 0.5263, 0.325, 0.612], ["O", 0.5691, 0.5492, 0.3847], ["Mg", 0.5798, 0.5583, 0.0721], ["O", 0.723, 0.2224, 0.1752], ["O", 0.1887, 0.2593, 0.8181], ["Si", 0.9243, 0.9598, 0.4959], ["O", 0.7738, 0.6126, 0.3454], ["O", 0.5492, 0.7178, 0.7741], ["O", 0.6289, 0.3159, 0.81], ["Si", 0.5317, 0.01, 0.2961], ["O", 0.0791, 0.3484, 0.2197], ["O", 0.3494, 0.6184, 0.7472], ["Si", 0.8929, 0.3235, 0.6751], ["O", 0.3456, 0.1224, 0.871]]}, "structure_after_r2scan": {"lattice_angstrom": [[12.222, 0.16, 0.423], [0.16, 12.453, -0.12], [0.423, -0.12, 11.379]], "sites_fractional": [["Si", 0.7637, 0.3513, 0.818], ["Mg", 0.2224, 0.4796, 0.5422], ["O", 0.6062, 0.8459, 0.0666], ["Si", 0.9608, 0.2135, 0.4448], ["O", 0.0874, 0.2162, 0.4765], ["O", 0.5253, 0.6213, 0.5748], ["Si", 0.1203, 0.3868, 0.7948], ["Si", 0.8652, 0.8941, 0.2543], ["Si", 0.5705, 0.9743, 0.0608], ["O", 0.0975, 0.0527, 0.0361], ["Si", 0.891, 0.568, 0.2994], ["O", 0.3034, 0.9785, 0.0276], ["O", 0.3185, 0.906, 0.4017], ["O", 0.5389, 0.4915, 0.7578], ["O", 0.5202, 0.8601, 0.3264], ["O", 0.3469, 0.7759, 0.2184], ["O", 0.683, 0.0384, 0.0661], ["O", 0.0108, 0.822, 0.711], ["O", 0.6231, 0.6715, 0.1859], ["Si", 0.6562, 0.5686, 0.2645], ["O", 0.9068, 0.4417, 0.3148], ["O", 0.1676, 0.8893, 0.1795], ["O", 0.1537, 0.9956, 0.7441], ["Si", 0.213, 0.2374, 0.4356], ["O", 0.7957, 0.7375, 0.0539], ["Si", 0.2646, 0.5654, 0.8214], ["O", 0.194, 0.697, 0.0824], ["O", 0.4034, 0.7025, 0.4173], ["O", 0.9628, 0.2453, 0.3078], ["O", 0.1628, 0.4988, 0.3635], ["O", 0.4927, 0.0092, 0.1783], ["Si", 0.6893, 0.7757, 0.142], ["Si", 0.7361, 0.0778, 0.1896], ["Si", 0.1314, 0.7321, 0.967], ["O", 0.7636, 0.3977, 0.9525], ["O", 0.2045, 0.4801, 0.7335], ["Si", 0.6611, 0.7114, 0.8449], ["Si", 0.3248, 0.2637, 0.8732], ["O", 0.291, 0.4627, 0.1681], ["Mg", 0.1344, 0.7288, 0.6645], ["Mg", 0.7483, 0.3314, 0.122], ["Si", 0.3982, 0.8099, 0.3415], ["O", 0.3765, 0.5008, 0.4856], ["O", 0.8997, 0.103, 0.4576], ["O", 0.9509, 0.81, 0.1782], ["O", 0.8525, 0.0093, 0.1923], ["Mg", 0.4212, 0.3511, 0.5047], ["O", 0.4197, 0.319, 0.7907], ["O", 0.3294, 0.019, 0.6001], ["Si", 0.3549, 0.4399, 0.038], ["Mg", 0.9188, 0.455, 0.9973], ["O", 0.267, 0.3175, 0.5279], ["O", 0.6845, 0.6123, 0.9191], ["O", 0.3563, 0.9384, 0.8039], ["Mg", 0.8414, 0.8925, 0.7456], ["Si", 0.197, 0.4122, 0.2533], ["O", 0.9115, 0.9039, 0.3809], ["Si", 0.9669, 0.3494, 0.2279], ["Si", 0.2761, 0.9371, 0.6969], ["O", 0.4801, 0.4619, 0.0339], ["Si", 0.3789, 0.0148, 0.9146], ["O", 0.0035, 0.6984, 0.9804], ["O", 0.0481, 0.439, 0.9011], ["O", 0.9189, 0.5946, 0.1563], ["O", 0.2927, 0.5137, 0.9415], ["O", 0.9495, 0.0085, 0.7859], ["O", 0.0328, 0.9754, 0.5548], ["O", 0.0436, 0.3561, 0.6872], ["O", 0.861, 0.2575, 0.7802], ["O", 0.7341, 0.8077, 0.8199], ["Si", 0.4954, 0.6053, 0.7123], ["Si", 0.4631, 0.5938, 0.4573], ["O", 0.2704, 0.1206, 0.4141], ["O", 0.2326, 0.3006, 0.311], ["O", 0.8243, 0.4331, 0.7197], ["O", 0.5059, 0.9995, 0.9457], ["O", 0.1618, 0.7115, 0.3157], ["Si", 0.2168, 0.7694, 0.2004], ["O", 0.3243, 0.3167, 0.0036], ["Si", 0.5356, 0.3614, 0.7289], ["Mg", 0.0528, 0.0683, 0.8847], ["O", 0.6609, 0.0305, 0.3024], ["Si", 0.1077, 0.6208, 0.3985], ["O", 0.6822, 0.4708, 0.1718], ["Si", 0.0391, 0.9468, 0.6927], ["O", 0.1776, 0.6679, 0.8446], ["O", 0.9772, 0.6265, 0.3783], ["O", 0.8995, 0.2999, 0.5398], ["O", 0.2518, 0.8227, 0.6478], ["Si", 0.917, 0.7138, 0.0931], ["O", 0.819, 0.9427, 0.5945], ["O", 0.9053, 0.3441, 0.1101], ["Si", 0.1745, 0.952, 0.0543], ["O", 0.4678, 0.0526, 0.4143], ["O", 0.7465, 0.8346, 0.2493], ["O", 0.1343, 0.6222, 0.5353], ["O", 0.1441, 0.8591, 0.9536], ["Si", 0.3431, 0.0228, 0.4594], ["O", 0.5403, 0.3344, 0.5932], ["O", 0.5549, 0.5469, 0.3582], ["Mg", 0.6256, 0.5024, 0.0137], ["O", 0.7361, 0.2027, 0.196], ["O", 0.2027, 0.2858, 0.8226], ["Si", 0.9095, 0.9792, 0.5007], ["O", 0.7646, 0.6017, 0.3328], ["O", 0.5494, 0.7044, 0.7803], ["O", 0.6412, 0.3154, 0.7953], ["Si", 0.5381, 0.9893, 0.3082], ["O", 0.0884, 0.3906, 0.1863], ["O", 0.3635, 0.6118, 0.74], ["Si", 0.9138, 0.3357, 0.6738], ["O", 0.3474, 0.1365, 0.8792]]}, "run_times": ["r²SCAN and HSE06 on the channel's crystal in our DFT code (8 atoms): 8 s on 16 vCPUs (Intel Xeon).", "melt, quench and vibrations of the glass with PET-MAD, 6 runs (112 atoms): 4,597 to 8,632 s each on 4 vCPUs (AMD EPYC).", "r²SCAN relaxation of the glass in our DFT code, 6 runs (112 atoms): 106 to 1,488 s each on 16 vCPUs (AMD EPYC, Intel Xeon).", "levels of the glass in our DFT code, once with HSE06 and twice with dielectric-dependent PBE0, 6 runs (112 atoms): 199 to 477 s each on 16 vCPUs (AMD EPYC, Intel Xeon).", "melt and quench of the insulator on the channel with PET-MAD, 10 runs (292 atoms): 1,307 to 2,851 s each on 16 vCPUs (AMD EPYC).", "r²SCAN relaxation of the stack in our DFT code, 10 runs (388 atoms): 196 to 830 s each on 16 vCPUs (AMD EPYC, Intel Xeon)."]}